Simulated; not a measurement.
{"property": "adsorption energy", "adsorbate": "AlMe2Cl", "adsorbate_name": "chlorodimethylaluminium", "adsorbate_formula": "C2H6AlCl", "surface": "α-cristobalite SiO₂(101) with 4.9 single silanols per nm²", "series": ["Adsorption of the methylaluminium chlorides on α-cristobalite SiO₂(101) with 4.9 single silanols per nm², changing the number of Cl", "Adsorption of compounds of Al on α-cristobalite SiO₂(101) with 4.9 single silanols per nm², changing the ligands", "Adsorption of the compounds MMe2Cl on α-cristobalite SiO₂(101) with 4.9 single silanols per nm², changing the central atom M", "Adsorption of AlMe2Cl on hydroxylated crystalline oxides, changing the oxide", "Adsorption of AlMe2Cl on hydroxylated SiO₂, changing its form and face", "Adsorption of AlMe2Cl on the metals, nitrides and oxides that meet in selective deposition, changing the surface", "Adsorption of AlMe2Cl on α-cristobalite SiO₂(101), changing how the surface is ended"], "definition": "The energy of the slab with one adsorbate, less those of the relaxed clean slab and the free adsorbate, so that a negative one means binding. It has no zero-point, thermal or spin–orbit term.", "method": "Plane-wave PAW DFT, with a dipole correction and Gaussian smearing of 0.01 eV, extrapolated to none. r²SCAN+rVV10 relaxed the slabs at a cutoff of 570 eV with the Γ point. rev-vdW-DF2, RPBE-D3, HSE06-D3 and ωB97M-V are self-consistent single points on those structures, at 510 eV (570 for ωB97M-V). D3 is the dftd3 library's, with zero damping for RPBE and Becke–Johnson damping for HSE06. The free adsorbate is in a box, at Γ, relaxed from a conformer that the learned potential OrbMol chose. The DFT code's cutoffs are the middle of a smooth edge, and its single points have its search for lower electronic states. The slab's runs have no spin, and that with the adsorbate was tested for a magnetic state.", "slab": "The slab was cut from the bulk crystal, with two sheets of tetrahedra. Its lowest layers are held at the bulk's places, and their cut bonds are capped with H. Its top was annealed with the learned potential PET-MAD-S 1.6, and r²SCAN+rVV10 then chose among several forms. Its cell has 64 O, 32 Si and 16 H, and one adsorbate on one side, which is 0.61 per nm².", "search": "The learned potential PET-MAD with D3 and another learned potential proposed poses from 240 starts and 72 further moves. DFT took a few steps in 10 trials, and went on to relax 5. The search was for the whole molecule, and didn't look for its reactions, whose products may lie much lower. Starts were put in contact, so a barrier may lie between the gas and a structure here.", "known_errors": "Against 14 measured energies of small molecules on hydroxylated silica, r²SCAN+rVV10 failed our check. It missed them by 0.51 eV on average (95% of their mean), mostly binding too strongly, and changes between like cases by 0.30 eV (326%). The other methods' errors in the energies were 83% in rev-vdW-DF2, 78% in RPBE-D3, 101% in HSE06-D3 and 93% in ωB97M-V. All but one of those cases set a powder against the best site of a small patch of glass, which has deep hollows and strained Si. They leave out additions across a Si–O bond, by a rule made after the first results. On quartz, the one crystal, r²SCAN+rVV10's error was 5%. None of those adsorbates had Al or Cl. In 76 adsorptions of molecules on silicon and, less often, its oxide and nitride, mostly weak ones, the mean differences from our values corrected to CCSD(T) were 8% (0.05 eV) for r²SCAN+rVV10, 10% for rev-vdW-DF2, 12% for ωB97M-V, 15% for RPBE-D3 and 17% for HSE06-D3. In 70 random cases, two searches that were at least as thorough as this one differed by over 0.05 eV in five (by up to 1.2 eV, or about 50%), and in a sixth only one of them found a minimum with the molecule whole. So a lower structure is missed in a few per cent or more. In 25 cases, 1.3 to 2 times the area moved the energy by 0.02 eV on average (1%), and 0.19 at most. In 27 cases on nine crystalline faces, a slab half as thick again moved it by 0.01 eV on average (1%) and 0.08 at most, but on rutile TiO₂(110) the thickness moved it by up to 0.3 eV (12%).", "notes": ["The energies count from a single molecule, but its vapour can be largely dimers or larger clusters, from which it would bind less strongly."], "adsorption_energy_eV": {"r²SCAN+rVV10": -1.45, "rev-vdW-DF2": -1.26, "RPBE-D3": -1.13, "HSE06-D3": -1.47, "ωB97M-V": -1.39}, "agreement": "The 5 functionals agree on the sign. They span 0.34 eV, or 23% of r²SCAN+rVV10's value.", "the_same_from_half_of_[AlMe2Cl]2_eV": {"r²SCAN+rVV10": -0.73, "rev-vdW-DF2": -0.62, "RPBE-D3": -0.55, "HSE06-D3": -0.76, "ωB97M-V": -0.71}, "log10_of_the_desorption_rate_per_s": {"about": "Only an estimate, which takes the binding energy for the barrier. Its prefactor of 1e16 per second is assumed, and could be off by two or three powers of ten. Each 0.1 eV of error in the energy is about another, and r²SCAN+rVV10 mostly binds too strongly, so the true rate is probably higher, and may lie outside the range. A reaction may come first.", "150 °C": {"r²SCAN+rVV10": -1, "range_over_the_functionals": [-2, 3]}, "300 °C": {"r²SCAN+rVV10": 3, "range_over_the_functionals": [3, 6]}}, "in_r²SCAN+rVV10": {"geometry": {"about": "A bond here is a distance within 0.4 Å of the sum of two covalent radii, or 0.3 Å with H.", "binding": "Its Al is bonded to 1 O of the surface. It accepts 2 hydrogen bonds.", "bonds_to_the_surface": {"adsorbate Al (which had bonds to 2 C and 1 Cl) to surface O (which had bonds to 1 H and 1 Si)": {"ang": [1.93], "bond_index_ICOBI": [0.38]}}, "hydrogen_bonds_ang": [{"surface O–H···Cl": 2.26}, {"surface O–H···Cl": 2.51}], "height_of_its_lowest_C_over_the_outermost_O_ang": 1.52, "its_most_changed_bonds_free_and_adsorbed_ang": {"Al–Cl": [[2.112, 2.219]], "Al–C": [[1.937, 1.959], [1.937, 1.939]]}, "angles_free_and_adsorbed_deg": {"at its bonded Al": [[116.4, 116.5, 127.1], [110.3, 111.8, 126.0]]}, "largest_move_in_the_slab_but_for_H_ang": {"O": 0.44}, "shortest_distance_to_its_periodic_images_ang": 8.85}, "parts_of_the_energy_eV": {"straining_the_slab": 0.44, "straining_the_adsorbate": 0.36, "joining_the_two_in_those_shapes": -2.25}, "rVV10's_term_within_the_whole_eV": -0.25, "bader_charges_e": {"net_on_the_adsorbate's_atoms": 0.07, "at_its_closest_bonds_before_and_after": {"adsorbate Al (which had bonds to 2 C and 1 Cl)": [2.36, 2.43], "surface O (which had bonds to 1 H and 1 Si)": [-1.45, -1.54]}}, "dipole_of_the_free_adsorbate_debye": 2.09, "shift_of_the_vacuum_level_on_adsorption_eV": 0.25, "other_relaxed_structures": [{"binding": "It is split into CH4AlClO (with OH from the slab, with no bond to the surface) and CH3 (bonded to the surface's Si). Within the adsorbate 1 Al–C bond opened. Within the slab 1 Si–O bond opened.", "energy_from_the_same_zero_eV": -1.07}], "structure": {"about": "In Å, from the slab's nearest atom, with z along the outward normal.", "cell_ang": [[12.857, 0.0, 0.0], [-2.052, 12.692, 0.0], [0.0, 0.0, 29.0]], "adsorbate": ["Al 2.82 -2.81 1.12", "C 4.40 -2.95 2.24", "H 4.16 -2.96 3.30", "H 5.09 -2.12 2.07", "H 4.96 -3.87 2.03", "C 1.69 -1.22 0.93", "H 2.22 -0.37 0.50", "H 1.26 -0.90 1.89", "H 0.88 -1.52 0.26", "Cl 1.57 -4.64 1.22"], "nearest_atoms_of_the_slab": ["H 0.00 0.00 0.00", "O 3.40 -3.10 -0.69", "H 0.07 -3.74 -0.22", "O -0.32 -3.21 -0.93", "H 3.50 -4.07 -0.85", "H 2.81 -6.15 -0.35", "O -0.66 0.49 -0.51", "O 2.17 -1.39 -2.36", "O 3.40 -5.99 -1.11", "Si 3.53 -2.20 -2.11", "Si -0.27 1.07 -1.97", "O 4.76 -1.19 -1.96", "O 1.00 2.06 -1.92", "O 0.00 -0.11 -3.06", "Si 0.96 -1.34 -3.46", "Si -0.42 -3.84 -2.41"]}}, "orbital_levels_from_the_vacuum_eV": {"about": "A thin slab's edges differ from a thick crystal's, and may be those of either face. An empty level within 1.2 eV of the vacuum is left out.", "r²SCAN+rVV10": {"clean_slab_over_the_whole_zone": {"highest_filled": -8.31, "lowest_empty": -1.59}, "free_adsorbate": {"highest_filled": -6.88}, "with_the_adsorbate_on_the_mesh": {"highest_filled": -6.79, "lowest_empty": -1.76, "shares_of_those_on_the_adsorbate": [0.96, 0.05]}}, "HSE06": {"clean_slab_over_the_whole_zone": {"highest_filled": -9.17, "lowest_empty": -1.4}, "free_adsorbate": {"highest_filled": -7.51}, "with_the_adsorbate_on_the_mesh": {"highest_filled": -7.42, "lowest_empty": -1.55, "shares_of_those_on_the_adsorbate": [0.96, 0.1]}}}, "runs_below": "They are those on the slab with its adsorbate, and any that ran out of memory. The references' had like inputs, and are left out with their warnings. The first steps were stopped after six on purpose, which the DFT code can call a failure.", "run_times": ["relaxations with a learned potential, and not DFT, 2 runs (122 atoms): 1 to 24 s each on one shared H100.", "anneals by molecular dynamics, and relaxations with a learned potential, and not DFT (122 atoms): 14 s on one shared H100.", "search for poses with the learned potential PET-MAD-S 1.6.0 and D3 (122 atoms): 798 s on 16 vCPUs (Intel Xeon).", "r²SCAN+rVV10 first steps from several poses in the DFT code, 3 runs (122 atoms): 124 to 334 s each on 8 vCPUs (AMD EPYC).", "r²SCAN+rVV10 relaxation, 5 runs (122 atoms): 86 to 200 s each on 8 vCPUs (AMD EPYC).", "run in the DFT code that needed more memory, 4 runs: 59 to 69 s each on 8 vCPUs (AMD EPYC).", "r²SCAN+rVV10 single point, 3 runs (122 atoms): 49 to 105 s each on 16 vCPUs (AMD EPYC).", "rev-vdW-DF2 and RPBE single points (122 atoms): 31 s on 8 vCPUs (AMD EPYC).", "HSE06 single point (122 atoms): 15 s on one H200.", "ωB97M-V single point (122 atoms): 25 s on one H200."]}